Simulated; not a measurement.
{"fragment": "Ti(N(CH3)2)2Cl2", "formula": "TiC4H12N2Cl2", "covered_by": "Ti*, 25 in the cell, or 17.9 a nm²", "face": "Al₃Ti(110)", "about": "Part of a network of reactions for the thermal atomic layer deposition of Al3Ti on itself. The slab was cut from the crystal at rev-vdW-DF2's lattice (a = 3.833, c = 8.610 Å), and is 8.1 Å thick, with its lowest 57% of atoms held and Al outermost. In rev-vdW-DF2 it had the lowest surface energy of 23 endings of 9 low-index faces that aren't polar, each in its smallest cell, at chemical potentials midway between those of the film's equilibria with its two neighbouring solids. In rev-vdW-DF2's tests of this slab with Cl, CO and an adatom, a finer k-mesh than the energies' moved an energy of adsorption by up to 0.03 eV (1.9%), a wider cell (where the site was the same) by 0.007 eV (0.5%), and more held layers by 0.07 eV (4.5%), where the percentages are of those energies' mean size.", "method": "Plane-wave PAW DFT in our DFT code. rev-vdW-DF2 made the structures and vibrations, from starts that learned potentials proposed, and r²SCAN+rVV10, optB88-vdW and RPBE are single points on those structures. optB88-vdW is close kin to rev-vdW-DF2, so their agreement shows little. RPBE has no dispersion, so it binds large fragments too weakly, to the slab and to each other. A star marks what is adsorbed. Energies are electronic, with no zero-point energy unless they say so. PET-MAD ran with D3 dispersion. The slab is Al66Ti18, with its lowest 48 atoms held, in a cell of 1.40 nm² by 27.5 Å, with a dipole correction. Its k-mesh is 2×2 shifted for structures and 3×3 shifted for energies, which are extrapolated from a Gaussian smearing of 0.2 eV. Each energy had a search for lower electronic states. rev-vdW-DF2's also tested for a magnet, and the other methods have spin only where it found one. But r²SCAN+rVV10, which favours magnets, was tried with spin on this layer in any case. In a bond or a structure the slab's atoms are marked (s) and the layer's (l), and z is from the slab's highest atom under the layer alone. Atoms count as bonded within 1.22 times the sum of their covalent radii plus 0.1 Å, and hollows of different stacking aren't told apart. Wavenumbers are with the slab held still, so by the reduced mass the stretch of a bond to one of its atoms is too low, by up to about half where that atom is much the lighter. The layer is held still too, so the stretch of a heavy atom's bond to one of its light atoms can be several times too low. The layer serves as the surface. Its atoms stay near their places in the lowest arrangement found in which all touch the slab, and none of the slab's moves by over about 1.8 Å. Each energy is taken against that layer alone. Whatever the equation names is added to the whole layer. Whether such a layer would form, or last at a process's temperature, isn't tested here.", "the_layer_alone_in_rev-vdW-DF2": {"copies_by_their_bonds": {"Ti to 1 Al": 11, "Ti to 4 Al and 1 Ti": 6, "Ti to 5 Al": 6, "Ti to 2 Al": 2}, "contacts_of_bonding_length_between_copies": {"Ti–Ti": 77}, "it_rebuilds_the_face": "It moves atoms of the slab by up to about 1.1 Å."}, "known_errors": ["Against 9 binding energies of H, O and small molecules on Ru, Rh and Ir, derived from measurements, the mean absolute error was 0.33 eV (29% of the mean size) in rev-vdW-DF2, 0.49 (43%) in r²SCAN+rVV10, 0.33 (29%) in optB88-vdW and 0.29 (25%) in RPBE. In rev-vdW-DF2, all of them were too strong. RPBE's error is mostly that of NH₃ and two alkanes, which it binds too weakly or not at all. In rev-vdW-DF2, 7 differences between them of over 0.2 eV (0.61 on average) were 25% off, and 100% had the right sign. So rev-vdW-DF2 missed our pass mark (0.2 eV and 25%, with differences under 50% off and 85% right in sign). Trends between faces are barely tested. No measured case had a halogen, a precursor or a large ligand, or was on Mo or a compound.", "In all 26 whole reactions that were checked against tabulated enthalpies (of metal halides, carbonyls and RuO₄), all four methods put the way from the gaseous precursor to the film too far uphill, by a mean 1.6 to 1.9 eV a molecule (47% to 57% of the mean size). Their spread doesn't show this error, and how it's shared among the steps is unknown.", "That check is of clean faces. Among spectators only two values were checked, water's binding among O on Ru and CO's barrier to burning among O on Rh (with 0.44 of a layer, against the measured 0.5), and the mean absolute error was 0.18 eV (20% of the mean size) in rev-vdW-DF2, 0.33 (37%) in r²SCAN+rVV10, 0.18 (21%) in optB88-vdW and 0.27 (30%) in RPBE. These are too few for a pass.", "A lower arrangement may exist. A fragment that is no step's reactant has seldom had such a start.", "Of 161 random states and tops on covered faces, a search twice as long from another seed found one lower by over 0.1 eV for 29 (18%), by 1.12 eV at most, and only a higher one for 25. It found one for 1 of the 2 that had none.", "In 14 random cases with no spin in the narrower cells, VASP's r²SCAN+rVV10 gave the saddles' heights over their two ends within 0.008 eV of this program's on average (1.0% of their mean size), and 0.04 eV at worst."], "search": "The learned potential PET-MAD relaxed 112 starts, and then 96 changes to the lowest. The starts brought the free molecule down onto the layer, and as that could bond its centre to the surface, 72 more were docked. Another learned potential relaxed the lowest again, with more starts. DFT relaxed 5 of the proposed structures.", "reaction": "Ti(N(CH3)2)2Cl2(g) → Ti(N(CH3)2)2Cl2*", "its_energy_eV": {"covered": {"rev-vdW-DF2": -5.85, "r²SCAN+rVV10": -6.36, "optB88-vdW": -5.82, "RPBE": -3.27, "range": "3.09 eV, 58% of their mean size (0.54 eV without RPBE)", "signs": "agree"}, "clean": {"rev-vdW-DF2": -2.17, "r²SCAN+rVV10": -2.3, "optB88-vdW": -2.23, "RPBE": -0.17}}, "rise_from_the_clean_face_eV": {"rev-vdW-DF2": -3.68, "r²SCAN+rVV10": -4.06, "optB88-vdW": -3.58, "RPBE": -3.1, "range": "0.96 eV, 27% of their mean size (0.48 eV without RPBE)", "signs": "agree"}, "in_rev-vdW-DF2": {"bonded": "Ti to 6 Ti; C to 1 Ti (×4); H to 1 Ti (×4); N to 2 Ti (×2); Cl to 1 Ti (×2)", "bonded_on_the_clean_face": "Ti to 4 Al and 1 Ti; N to 1 Al (×2); Cl to 1 Al (×2)", "bonds_to_the_slab_Å": {"Ti1–Ti(l)": [2.81, 2.86, 2.88, 2.98, 3.23, 3.29], "C2–Ti(l)": [2.5], "H3–Ti(l)": [2.09], "N6–Ti(l)": [2.15, 2.29], "C7–Ti(l)": [2.39], "H8–Ti(l)": [2.09], "C11–Ti(l)": [2.42], "H12–Ti(l)": [2.1], "N15–Ti(l)": [2.13, 2.3], "C16–Ti(l)": [2.5], "H19–Ti(l)": [2.1], "Cl20–Ti(l)": [2.43], "Cl21–Ti(l)": [2.41]}, "own_bonds_Å": {"Ti1–N6": 2.34, "C2–N6": 1.47, "N6–C7": 1.48, "Ti1–N15": 2.35, "C11–N15": 1.47, "N15–C16": 1.47, "Ti1–Cl20": 2.56, "Ti1–Cl21": 2.58}, "bader_charge_e": "not given, as its basins were doubtful", "work_function_eV": {"the_layer_alone": 3.64, "with_it": 3.3}, "wavenumbers_cm-1": "77 86 95 122 151 152 158 170 176 190 202 210 214 224 235 247 250 277 283 319 332 342 345 397 410 499 500 866 868 1012 1014 1072 1073 1075 1077 1097 1098 1185 1186 1351 1357 1370 1373 1386 1387 1412 1415 1503 1512 1522 1529 2594 2623 2648 2656 2876 2881 2901 2916 2960 2963 2965 2970", "structure_Å": "Ti1 0.00 0.00 3.12; C2 -0.37 -3.10 4.38; H3 0.55 -3.46 3.84; H4 0.02 -2.76 5.36; H5 -1.02 -3.98 4.51; N6 -1.06 -2.02 3.67; C7 -2.41 -1.94 4.26; H8 -3.09 -1.24 3.68; H9 -2.41 -1.48 5.26; H10 -2.88 -2.94 4.32; C11 2.40 1.99 4.24; H12 3.10 1.28 3.72; H13 2.85 3.00 4.28; H14 2.36 1.57 5.26; N15 1.07 2.04 3.60; C16 0.34 3.16 4.21; H17 0.98 4.06 4.29; H18 -0.07 2.89 5.20; H19 -0.57 3.47 3.62; Cl20 2.00 -1.05 4.33; Cl21 -1.99 1.10 4.34; Ti(l) -0.04 2.50 1.83; Ti(l) 1.34 -0.02 0.46; Ti(l) 2.63 -1.66 2.06; Ti(l) -1.22 -0.03 0.51; Ti(l) 0.11 -2.62 1.97; Ti(l) -2.57 1.64 2.06; Ti(l) -2.47 -2.05 1.87; Ti(l) 2.54 2.03 1.83"}, "doubts": ["Some of these results are doubtful; see the notes after them."], "notes_on_the_results": {"doubts": ["Ti(N(CH3)2)2Cl2* moves distant atoms of the slab or the layer by up to 0.78 Å, so its energy may include a change of the face itself.", "Ti(N(CH3)2)2Cl2* has a moment in r²SCAN+rVV10 that differs from rev-vdW-DF2's by over 2 μB, so that energy may include the slab's own magnetism.", "Ti(N(CH3)2)2Cl2* had the program's warning on its electronic state: changed order, unconfirmed state.", "On PET-MAD 74 of 112 starts of Ti(N(CH3)2)2Cl2* broke up, so it may split as it lands. Its state is only the lowest that stayed whole.", "The layer alone had the program's warning on its electronic state: changed order."]}, "run_times": ["a search for a fragment's layers with the learned potential PET-MAD (114 atoms): 2,484 s on 16 vCPUs (AMD EPYC).", "anneals by molecular dynamics, and relaxations with a learned potential, and not DFT (109 atoms): 107 s on one shared H100.", "relaxations with a learned potential, and not DFT, 2 runs (109 to 130 atoms): 1 to 48 s each on one shared H100.", "rev-vdW-DF2 relaxation of a slab in our DFT code, 8 runs (109 to 130 atoms): 263 to 1,393 s each on 16 vCPUs (AMD EPYC, Intel Xeon).", "rev-vdW-DF2 single point on a slab in our DFT code, with a search for lower electronic states, 4 runs (109 to 130 atoms): 36 to 1,654 s each on 16 vCPUs (AMD EPYC, Intel Xeon).", "a search for a fragment's poses with the learned potential PET-MAD (130 atoms): 4,683 s on 16 vCPUs (Intel Xeon).", "r²SCAN+rVV10 single point on a slab in our DFT code, with a search for lower electronic states, 2 runs (109 to 130 atoms): 441 to 567 s each on 16 vCPUs (Intel Xeon).", "optB88-vdW single point on a slab in our DFT code, with a search for lower electronic states, 2 runs (109 to 130 atoms): 60 to 263 s each on 16 vCPUs (AMD EPYC, Intel Xeon).", "RPBE single point on a slab in our DFT code, with a search for lower electronic states, 2 runs (109 to 130 atoms): 88 to 184 s each on 16 vCPUs (Intel Xeon).", "r²SCAN+rVV10 single point on a slab in our DFT code, with a search for lower electronic states, 2 runs (109 to 130 atoms): 2,015 to 3,479 s each on 32 vCPUs (AMD EPYC).", "rev-vdW-DF2 force constants of an adsorbate by finite differences in our DFT code, 4 runs (130 atoms): 679 to 1,323 s each on 16 vCPUs (AMD EPYC, Intel Xeon)."]}